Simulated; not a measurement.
{"series": "Mean threshold displacement energies of P", "what_changes": "the crystal", "about": "These values are gathered from the members' own records, and the series may have further members that aren't given here. A pair of members is compared in the methods that have both. The methods disagree on it if two put it in opposite orders, each by more than any stated margin, and it's otherwise too close to tell if one is within that margin. Signs are counted likewise. A percentage is null where the mean size is within the margin. Agreement between methods doesn't show that they're right.", "quantities": [{"quantity": "the mean over random directions of the threshold for any lasting damage, in eV", "methods_and_checks": ["Molecular dynamics in r²SCAN, in VASP, from rest, in cells of about 140 to 200 atoms. The damage may be among any of the crystal's elements, and not only the struck one. In tetrahedral semiconductors this method passed its check against measurements. It sets r²SCAN's least threshold for a vacancy and an interstitial, over 10 to 16 directions, against one study's least threshold for each atom, as measured by irradiation with electrons: Si in Si, 10.4 against 12.9 eV (−19%, Loferski and Rappaport, Phys. Rev. 111, 432 (1958)); Ge in Ge, 9.52 against 14.5 eV (−34%, Loferski and Rappaport, Phys. Rev. 111, 432 (1958)); C in diamond, 31.1 against 35 eV (−11%, Phys. Rev. B 14, 3690 (1976)); C in SiC (3C), 18 against 21 eV (−14%, Limoge, C. R. Physique 9, 370 (2008)); As in GaAs, 10.4 against 10 eV (+4%, Barry et al., IEEE Trans. Nucl. Sci. 37, 1726 (1990)); P in InP, 10.4 against 8 eV (+30%, Massarani and Bourgoin, Phys. Rev. B 34, 2470 (1986)); Ga in GaN, 23.7 against 19 eV (+25%, IEEE Trans. Nucl. Sci. (2002)). The median error is 19%, against a pass mark of 25%. Of the 13 pairs whose measured values differ by a factor of 1.5 or more, 11 are in the right order, against a mark of 80%, and the error in their log ratios is 32% of those ratios' size, against a mark of 50%. Our rule for an empty site was changed after InP's first results had been seen. That is 7 of the 14 atoms that were planned, and the rest were left out for their cost and their little use in chips. Indium in InP wasn't among them, as its two measurements disagree (3 to 4 eV, and 6.7), but our 10.4 eV is at least 55% over both, and with 6.7 the pairs' order would just miss its mark. Our damage may be among any element and has to last only a picosecond or less, whereas a measurement is put down to one element, and sees only defects that last far longer."], "members": [{"member": "P, bonded to 4 Ga, in GaP (zinc blende structure)", "note": "It's the mean of only 6 directions, with a standard error of 18%.", "r²SCAN": 20.3}, {"member": "P, bonded to 4 In, in InP (zinc blende structure)", "note": "It's the mean of only 6 directions, with a standard error of 9%.", "r²SCAN": 15.8}]}, {"quantity": "the mean over random directions of the threshold for a vacancy and an interstitial, in eV", "methods_and_checks": ["Molecular dynamics in r²SCAN, in VASP, from rest, in cells of about 140 to 200 atoms. The damage may be among any of the crystal's elements, and not only the struck one. In tetrahedral semiconductors this method passed its check against measurements. It sets r²SCAN's least threshold for a vacancy and an interstitial, over 10 to 16 directions, against one study's least threshold for each atom, as measured by irradiation with electrons: Si in Si, 10.4 against 12.9 eV (−19%, Loferski and Rappaport, Phys. Rev. 111, 432 (1958)); Ge in Ge, 9.52 against 14.5 eV (−34%, Loferski and Rappaport, Phys. Rev. 111, 432 (1958)); C in diamond, 31.1 against 35 eV (−11%, Phys. Rev. B 14, 3690 (1976)); C in SiC (3C), 18 against 21 eV (−14%, Limoge, C. R. Physique 9, 370 (2008)); As in GaAs, 10.4 against 10 eV (+4%, Barry et al., IEEE Trans. Nucl. Sci. 37, 1726 (1990)); P in InP, 10.4 against 8 eV (+30%, Massarani and Bourgoin, Phys. Rev. B 34, 2470 (1986)); Ga in GaN, 23.7 against 19 eV (+25%, IEEE Trans. Nucl. Sci. (2002)). The median error is 19%, against a pass mark of 25%. Of the 13 pairs whose measured values differ by a factor of 1.5 or more, 11 are in the right order, against a mark of 80%, and the error in their log ratios is 32% of those ratios' size, against a mark of 50%. Our rule for an empty site was changed after InP's first results had been seen. That is 7 of the 14 atoms that were planned, and the rest were left out for their cost and their little use in chips. Indium in InP wasn't among them, as its two measurements disagree (3 to 4 eV, and 6.7), but our 10.4 eV is at least 55% over both, and with 6.7 the pairs' order would just miss its mark. Our damage may be among any element and has to last only a picosecond or less, whereas a measurement is put down to one element, and sees only defects that last far longer."], "members": [{"member": "P, bonded to 4 Ga, in GaP (zinc blende structure)", "note": "It's the mean of only 6 directions, with a standard error of 20%. In 1 of its 6 directions, the kick empties a site of another element, and none of P.", "r²SCAN": 25.2}, {"member": "P, bonded to 4 In, in InP (zinc blende structure)", "note": "It's the mean of only 6 directions, with a standard error of 11%.", "r²SCAN": 19.1}]}]}